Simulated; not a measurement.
{"formula": "Ba2Pt6SnSb", "space_group": "C2/m", "property": "Bader charges", "method": {"name": "r²SCAN, with Bader's analysis of the density", "program": "our DFT code", "known_error": "In our tests on over 100 crystals, our DFT code's and VASP's mean charges of an element differed by 0.01 e in the median, and by about 0.3 e at most, in perchlorates, where our DFT code's match a calculation with all the electrons."}, "notes": ["Sites are numbered by element in the order of the structure's list, and are given only where an element's atoms differ by 0.05 e or more.", "A Bader charge is not an oxidation state: in a salt it's usually smaller, and in an alloy it also counts how the atoms share the space.", "Our own script averages the atoms' charges, and gives any maximum of the density on a bond between two like atoms of a non-metal or metalloid to those atoms.", "Electrons between the atoms, as in an electride, count as an atom's unless the density has a maximum there.", "The values leave out spin–orbit coupling."], "structure": {"cell": {"a": 13.009, "b": 5.677, "c": 8.837, "beta": 132.48}, "sites": [["Ba", "4i", 0.251, 0, 0.8043], ["Pt", "4i", 0.2489, 0, 0.3829], ["Pt", "8j", 0.0333, 0.2469, 0.2859], ["Sn", "2a", 0, 0, 0], ["Sb", "2d", 0, 0.5, 0.5]], "relaxed_in": "r²SCAN", "starting_structure": "a calculated one from the Alexandria database"}, "values": {"mean_charges_e": {"Ba": 1.4, "Pt": -0.68, "Sn": 0.73, "Sb": 0.53}, "charges_of_unlike_sites_e": {"Pt1": -0.6, "Pt2": -0.72}, "mean_basin_volumes_Å3": {"Ba": 26.7, "Pt": 24.3, "Sn": 19.9, "Sb": 21.7}}, "ground_state": {"method": "r²SCAN", "program": "our DFT code", "energy_above_hull_meV_per_atom": 38, "magnetic_order": "none"}, "run_times": {"this_property": ["Our DFT code, r²SCAN single point with Bader charges (10 atoms, 360 k-points): 17 s on 16 vCPUs (AMD EPYC)."]}}